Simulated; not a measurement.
{"formula": "Ca5Al", "space_group": "Pnma", "property": "magnetic ground state among collinear orders", "method": {"name": "r²SCAN", "program": "dft", "known_error": "On metals with no moment on V to Ni or in an f shell in our tests, it told rightly whether a magnet has a net moment or is an antiferromagnet in 4 of 7, gave moments to 7 of 18 that have no magnetic order, and made weak magnets' moments several times too large. Its competing phases and elements may have used any of our builds. Put on one zero, their energies agreed within 0.13 meV per atom in nine of ten, but about one magnetic run in fifty ended in another state."}, "notes": ["The moments are spins alone, and a site's is that within a sphere whose radius is about 0.4 of its atom's shortest bond."], "caution": "Some of these results are doubtful; see the notes after them.", "structure": {"cell": {"a": 8.326, "b": 16.14, "c": 6.846}, "sites": [["Ca", "4c", 0.1087, 0.25, 0.1217], ["Ca", "8d", 0.037, 0.6353, 0.3442], ["Ca", "8d", 0.1824, 0.5596, 0.8565], ["Al", "4c", 0.2586, 0.25, 0.5506]], "relaxed_in": "r²SCAN", "starting_structure": "a calculated one from the Open Quantum Materials Database"}, "values": {"magnetic_order": "ferromagnetic", "kind_of_order_is_decided_in_this_method": false, "net_moment_μB_per_formula_unit": 0.42, "magnetisation_T": 0.022, "site_moments_μB": {"Al": 0.12}, "spin_polarisation_at_fermi_level_percent": -3, "list_of_orders": [{"order": "parallel spins", "energy_meV_per_magnetic_atom": 0}, {"order": "no moments", "energy_meV_per_magnetic_atom": 36}]}, "ground_state": {"method": "r²SCAN", "program": "dft", "energy_above_hull_meV_per_atom": 39}, "notes_on_the_results": {"notes": ["A rougher run with slight opposed spins ended close enough in energy to parallel spins that those may not be the lowest, so the kind of order isn't decided.", "By their coarse meshes of k-points, the list's energies can be several meV off.", "The polarisation is averaged over about 0.1 eV, and is negative since it favours the minority spin.", "DFT often gives a metal weak moments that the real one lacks, so this one's may not be real.", "This is the lowest state found from seven collinear starts. The list's distances and energies, per Al, are from rougher runs with fewer k-points, on the structure relaxed from parallel spins. With the two compared states relaxed and with the full k-points, the best other state lies 28 meV per Al higher. Most of the moment lies outside the spheres of the atoms that count as magnetic, so these energies aren't couplings between those atoms' spins. One rougher run, whose opposed spins are slight within the atomic spheres, ended 14.0 meV per Al above parallel spins, and isn't counted among the other states. So parallel spins may lead by less or not at all."]}}